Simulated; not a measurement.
{"formula": "Ce3Ga3Ge2O10S3", "space_group": "C2", "property": "a calculation that gave no result", "of": "the band gap in LAK, TASK, mTASK or HLE17, semilocal stand-ins for a hybrid", "method": {"name": "a meta-GGA made for gaps, starting from the crystal as relaxed in r²SCAN", "program": "VASP 6.6.1", "settings": {"functional": "mTASK"}, "in_general": "Each meta-GGA is self-consistent on the ground state's structure and magnetic order, without spin–orbit coupling. Against measured gaps, our mean signed errors for s–p semiconductors and for insulators over 4.5 eV were: TASK +0.1 and −0.5 eV, mTASK +0.4 and +0.5, LAK −0.2 and −2.4, HLE17 −0.3 and −1.7, and r²SCAN −0.6 and −2.5. All were low for oxides with empty d shells, and TASK averaged −0.7 in oxides and fluorides. VASP gives the levels, and our own scripts find the band edges. Any check in GPAW calls Libxc through a wrapper of our own for LAK and HLE17, and makes some of its PAW files afresh.", "caveats": ["The starting structure is from Yan et al., Dalton Transactions, 2025, doi:10.1039/d5dt01100k."]}, "notes": ["Its times may leave out other runs that it had begun."], "structure": {"cell": {"a": 22.955, "b": 10.11, "c": 14.842, "beta": 130.25}, "sites": [["Ce", "4c", 0.0085, 0, 0.1332], ["Ce", "4c", 0.0139, 0.0047, 0.639], ["Ce", "4c", 0.1777, 0.4421, 0.8019], ["Ce", "4c", 0.1798, 0.4254, 0.3051], ["Ce", "4c", 0.1895, 0.4665, 0.5643], ["Ce", "4c", 0.1928, 0.4664, 0.0674], ["Ga", "2a", 0, 0.4446, 0], ["Ga", "2b", 0, 0.4416, 0.5], ["Ga", "4c", 0.0003, 0.4436, 0.2487], ["Ga", "4c", 0.0938, 0.7283, 0.5925], ["Ga", "4c", 0.0941, 0.7288, 0.3429], ["Ga", "4c", 0.0955, 0.7275, 0.0964], ["Ga", "4c", 0.0952, 0.7277, 0.8473], ["Ge", "4c", 0.1658, 0.1326, 0.4107], ["Ge", "4c", 0.1667, 0.1334, 0.6713], ["Ge", "4c", 0.1666, 0.1352, 0.1737], ["Ge", "4c", 0.1669, 0.1355, 0.9094], ["O", "2a", 0, 0.8078, 0], ["O", "2b", 0, 0.8125, 0.5], ["O", "4c", 0.0009, 0.8102, 0.7522], ["O", "4c", 0.0781, 0.0579, 0.3414], ["O", "4c", 0.0794, 0.0607, 0.5579], ["O", "4c", 0.0805, 0.0567, 0.068], ["O", "4c", 0.0815, 0.0588, 0.8514], ["O", "4c", 0.0873, 0.5451, 0.5848], ["O", "4c", 0.0878, 0.545, 0.8411], ["O", "4c", 0.0888, 0.5447, 0.0901], ["O", "4c", 0.0886, 0.5454, 0.3371], ["O", "4c", 0.163, 0.1106, 0.7867], ["O", "4c", 0.1704, 0.2991, 0.4438], ["O", "4c", 0.1718, 0.1554, 0.2977], ["O", "4c", 0.1716, 0.3013, 0.1498], ["O", "4c", 0.1731, 0.3026, 0.661], ["O", "4c", 0.1729, 0.3041, 0.9336], ["O", "4c", 0.2461, 0.0367, 0.512], ["O", "4c", 0.248, 0.0419, 0.7281], ["O", "4c", 0.2478, 0.0428, 0.233], ["O", "4c", 0.2485, 0.0455, 0.0157], ["S", "4c", 0.0081, 0.3158, 0.1323], ["S", "4c", 0.0097, 0.3175, 0.6356], ["S", "4c", 0.1537, 0.8087, 0.2788], ["S", "4c", 0.1552, 0.7939, 0.7801], ["S", "4c", 0.16, 0.7824, 0.5341], ["S", "4c", 0.1638, 0.7797, 0.0399]], "relaxed_in": "r²SCAN", "starting_structure": "a measured one, from a paper's table"}, "notes_on_the_results": {"notes": ["It was stopped before it finished."]}, "run_times": {"this_calculation": ["VASP, mTASK ground state and band-edge search, including its r²SCAN start, unfinished (84 atoms, 18 k-points, spin-polarised): 20 h on 60 vCPUs (Intel Xeon)."]}}